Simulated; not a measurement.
{"formula": "HgCdTe2", "space_group": "Cm", "property": "second-order optical susceptibility", "method": {"name": "r²SCAN perturbation theory to third order, for the electrons at low frequency with the ions held, on the structure from r²SCAN+rVV10", "program": "The DFT code, with our own scripts for the figures over directions", "known_error": "The error of these figures isn't known, since our tests against measurement counted no such run."}, "notes": ["The response has local fields but no excitons, and keeps r²SCAN's own gap, which is about 0.3 eV on its k-mesh, though a mesh can miss the band edges.", "A direction in square brackets is a lattice vector's.", "If spin–orbit coupling, which this response leaves out, makes the real gap narrower than r²SCAN's is without it, the electrons' response is probably larger, and if it closes or inverts the gap these values don't hold.", "The remaining notes are on the crystal's structure and ground state.", "The ground state's two gaps alone don't show whether spin–orbit coupling has inverted the bands.", "With spin–orbit coupling a gap in r²SCAN+rVV10 is usually too narrow, unless the bands are inverted, so it needn't be nearer the real one than the gap without."], "caution": "Some of these results are doubtful; see the notes after them.", "structure": {"cell": {"a": 17.09, "b": 4.605, "c": 7.965, "beta": 117.7}, "sites": [["Hg", "2a", 0, 0, 0], ["Hg", "2a", 0.25, 0, 0.5845], ["Cd", "2a", 0.4999, 0, 0.4989], ["Cd", "2a", 0.7499, 0, 0.0842], ["Te", "2a", 0.1871, 0, 0.1875], ["Te", "2a", 0.437, 0, 0.77], ["Te", "2a", 0.6866, 0, 0.688], ["Te", "2a", 0.9367, 0, 0.271]], "relaxed_in": "r²SCAN+rVV10", "starting_structure": "a calculated one from the Alexandria database"}, "values": {"powder_d_pm_per_V": null, "largest_d_with_pump_and_harmonic_polarised_alike_pm_per_V": null}, "ground_state": {"method": "r²SCAN+rVV10", "program": "dft", "energy_above_hull_meV_per_atom": 9, "magnetic_order": "none"}, "notes_on_the_results": {"notes": ["This run failed a check, so its figures are only in these notes, as calculated, and aren't given as values. In r²SCAN+rVV10 the least direct gap is only 0.32 eV, under our limit of 0.7 eV, below which a response of third order depends strongly on the gap, and may not be converged.", "d = χ⁽²⁾/2 in pm/V, with x along a, y along b and z normal to both: d₁₁ = +206, d₃₁ = +176, d₁₂ = −69.6, d₁₃ = +48.5, d₃₃ = −47.8, d₃₂ = −37.5, and symmetry gives the rest.", "Kurtz and Perry's root mean square over orientations, as for a powder, is 149 pm/V. With the pump and its harmonic polarised alike, d reaches 358 pm/V, along [101].", "The electrons' refractive index at low frequency is 3.151 for light polarised at θ = 68° from z and φ = 180° from x; 3.185 at θ = 22° from z and φ = 0° from x; 3.202 along b (x lies along a, and z is normal to a and b). Miller's ratio, the powder's d over the cube of the mean susceptibility of 9.11, is 0.197 pm/V. The run bounds its own numerical error at 0.49 pm/V in an entry of d.", "The remaining notes are on the crystal's structure and ground state.", "Another structure of this formula, one from the Materials Project in space group R3m, lies 5 meV per atom below the crystal.", "In r²SCAN+rVV10, a gap as narrow as this crystal's is often half the real one, or less."]}, "run_times": {"this_property": ["r²SCAN DFPT Raman tensors and χ⁽²⁾ with their ground state (8 atoms, 75 k-points, 486-point k-mesh for the density and further k-points of its own for the field's response): 32 min on 16 vCPUs (AMD EPYC)."]}}